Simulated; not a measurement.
{"title": "Diffusion of Zn through Mo₃Al, by Mo vacancies", "series": ["Guests in Mo₃Al, on the Mo site", "Zn in intermetallic compounds, on a host atom's site"], "method": "Plane-wave PAW DFT in our DFT code, in a neutral periodic cell of the ideal crystal, of fixed size, at 0 K, with no zero-point energy or spin–orbit coupling. The learned potential PET-MAD-S 1.6 proposed starting structures, and gives none of the values. r²SCAN relaxed them with quicker settings: a 2×2×2 k-mesh, a smearing of 0.2 eV, coarser grids, larger cores for a host's late metals, and plane waves that fade out around 390 eV. r²SCAN's energies are single points at those structures, on a 5×5×5 mesh (interpolated from a coarser one) with that cutoff at 450 eV and a search for lower electronic and magnetic states, and are extrapolated from a smearing of 0.1 eV to none. PBEsol, RPBE and optB86b-vdW gave single points on the coarse mesh, with spin only where r²SCAN has moments and with those structures stretched to each one's own lattice, and take r²SCAN's correction for the mesh.", "search": "The potential found 11 forms and tried 78 paths between them. r²SCAN then made 12 relaxations, screened the saddles that could matter by single points, and made 4 climbing-image elastic bands, from bent starts. No saddle's vibrations were calculated. The search allows one vacancy, within 4.7 Å of the guest, and at most one host atom on a wrong site, so it leaves out clusters of vacancies. This is diffusion through the perfect lattice, while in a real film grain boundaries are often much faster.", "definitions": "The migration barrier is the highest saddle of the lowest path found on which the guest can travel without end, over the defect's lowest form. The pair has to travel as a whole, so the vacancy must also get round the guest, or leave it and come back. A binding energy is positive where the two attract. The activation energies are the highest saddle over the lone guest on its site, with and without the cost of making the vacancy, and hold at low temperature while few guests are paired. But where a vacancy costs less than the binding energy, most guests on these sites are paired in equilibrium, so the one with equilibrium vacancies counts from the pair, and equals the migration barrier. Clusters aren't allowed for. A guest that prefers another sort of site has to pay that difference too. A removed host atom goes to a reservoir at either of two limits. Each is where the host meets that pure element (body-centred cubic Mo; face-centred cubic Al) or, if that comes first, where the other element's vacancies cost nothing. Each method has its own limits, which are named as in r²SCAN. These are outer bounds, which ignore antisites, the host's other compounds and any that the guest would form. A relaxation volume is by how much the defect would swell a free crystal, and directions are on the conventional cell's three axes.", "known_errors": "Against measurements, the main method's activation energies with equilibrium vacancies, taken at a pure element's chemical potential or midway between the two and not at these records' narrower limits, were 51% off on average (2.25 eV, and at worst 101% too high, for Mo in MoSi₂) for 10 cases in TiC, ZrC, NbC, NiAl, MoSi₂, TiSi₂, CoSi₂ and TiN, and 9 were too high. That misses our mark for the values. The other functionals erred alike. The cell's size and the search's limits explain a part. The rest, which wasn't tested, is probably that real samples are off stoichiometry, and diffuse by clusters of defects or along boundaries. So diffusion in a real film may be many decades faster. The barrier wasn't checked apart from the other terms. In tests, a final mesh 1.6 times as dense moved 9 barriers by 0.01 eV on average (0.4% of their size, and 0.03 eV at most), and 21 vacancies' formation energies by 0.03 eV on average (1.4% of their size, and 0.13 eV at most). Cells of twice the size moved 14 barriers by 0.09 eV on average (3.0% of their size, and 0.39 eV at most), and 12 vacancies' formation energies by 0.07 eV on average (2.3% of their size, and 0.29 eV at most). VASP in our DFT code's place moved 7 barriers by 0.01 eV on average (0.3% of their size, and 0.02 eV at most), and 4 vacancies' formation energies by 0.01 eV on average (0.3% of their size, and 0.02 eV at most). The search can miss a lower path or form. Of 53 routes that a test searched again, twice as hard and with other potentials, 4 ended with a saddle or a resting form over 0.1 eV lower, and 2 with one that much higher, by up to 23% of the barrier. Binding energies are less sure in proportion. The denser mesh moved 7 of them by 0.03 eV on average (9% of their size, and 0.06 eV at most), and the larger cells moved 10 by 0.04 eV (10%, and 0.14 eV at most).", "doubts": ["Some of these results are doubtful; see the notes after them."], "host": {"name": "Mo₃Al", "structure": "Cr₃Si type (A15)", "space_group": "Pm-3n (223)", "r²SCAN lattice constants, Å": [4.947, 4.947, 4.947], "r²SCAN bulk modulus, GPa": 235, "supercell": "128 sites, at least 13.99 Å from their images", "formation energy, eV per atom": {"r²SCAN": -0.26, "PBEsol": -0.24, "RPBE": -0.23, "optB86b-vdW": -0.23}, "r²SCAN mean Bader charges, e": {"Mo": -0.39, "Al": 1.18}, "r²SCAN chemical potentials, in eV from the pure elements'": {"Mo-rich": {"Mo": 0.0, "Al": -1.03}, "Al-rich": {"Mo": -0.34, "Al": 0.0}}}, "values": {"migration barrier, eV": {"r²SCAN": 3.43, "PBEsol": 3.43, "RPBE": 3.23, "optB86b-vdW": 3.3}, "vacancy's formation energy, eV": {"against pure Mo": {"r²SCAN": 3.36, "PBEsol": 3.35, "RPBE": 3.05, "optB86b-vdW": 3.2}, "Mo-rich": {"r²SCAN": 3.36, "PBEsol": 3.35, "RPBE": 3.05, "optB86b-vdW": 3.2}, "Al-rich": {"r²SCAN": 3.02, "PBEsol": 3.03, "RPBE": 2.74, "optB86b-vdW": 2.9}}, "activation energy with equilibrium vacancies, eV": {"Mo-rich": {"r²SCAN": 5.92, "PBEsol": 5.88, "RPBE": 5.42, "optB86b-vdW": 5.62}, "Al-rich": {"r²SCAN": 5.58, "PBEsol": 5.56, "RPBE": 5.11, "optB86b-vdW": 5.32}}, "binding energy of the lowest pair, eV": {"r²SCAN": 0.87, "PBEsol": 0.89, "RPBE": 0.86, "optB86b-vdW": 0.88}, "activation energy at a fixed concentration of vacancies, eV": {"r²SCAN": 2.56, "PBEsol": 2.54, "RPBE": 2.37, "optB86b-vdW": 2.42}, "r²SCAN binding energy of a pair 4.63 Å apart, partly with the quicker settings, eV": 0.02, "the path's highest hop that moves the guest": {"in which": "the guest moves 3.15 Å", "its top over the lowest pair, eV": {"r²SCAN": 1.81, "PBEsol": 1.81, "RPBE": 1.68, "optB86b-vdW": 1.72}}, "directions": "That barrier is for travel in all three dimensions.", "agreement": "r²SCAN, PBEsol, RPBE and optB86b-vdW put the migration barrier from 3.23 to 3.43 eV, a spread of 6% of r²SCAN's value."}, "rates": {"about": "Each is log₁₀ of a rate in s⁻¹, as ν exp(−E/kT) with that functional's energy. ν is 4.2 THz, the frequency in a sine-shaped well of the limiting hop's r²SCAN height, length and mass. That leaves out the entropy and the number of equivalent hops, which can add two or more decades, and an error of 0.1 eV is 0.75 decades at 400 °C.", "one pair's passages over the highest saddle": {"100 °C": {"r²SCAN": -33.7, "PBEsol": -33.7, "RPBE": -31.0, "optB86b-vdW": -32.0}, "400 °C": {"r²SCAN": -13.1, "PBEsol": -13.0, "RPBE": -11.6, "optB86b-vdW": -12.1}, "800 °C": {"r²SCAN": -3.5, "PBEsol": -3.5, "RPBE": -2.5, "optB86b-vdW": -2.9}}}, "the lowest form, in r²SCAN": {"form": "The guest is on a site of Mo, 0.26 Å from its centre. Empty site: Mo (2.2 Å from the guest).", "guest's nearest atoms' distances, Å": {"Al": [2.63, 2.63, 2.86, 2.86], "Mo": [2.74, 2.98, 2.98, 2.98, 2.98, 3.13, 3.13, 3.13, 3.14]}, "guest's Bader charge, e": -0.22, "guest's Bader volume, Å³": 16.2, "guest's moment, μB": 0.0, "relaxation volume, Å³": -3.9, "atoms around the guest (x y z from it, Å)": "Al -1.03 0.00 -2.42; Al -1.03 0.00 2.42; Mo 2.74 0.00 0.00; Al 1.49 2.44 0.00; Al 1.49 -2.45 0.00; Mo -0.97 2.53 -1.22; Mo -0.97 2.53 1.23; Mo -0.97 -2.54 1.23; Mo -0.97 -2.54 -1.23; Mo 1.49 1.23 -2.46; Mo 1.49 -1.24 -2.46; Mo 1.50 -1.23 2.46; Mo 1.50 1.23 2.46"}, "the highest saddle, in r²SCAN": {"on a hop in which": "an atom of Mo moves 3.14 Å", "that atom's nearest atoms' distances, Å": {"Mo": [2.4, 2.59], "Al": [2.48, 2.51], "Zn": [2.57]}, "guest's nearest atoms' distances, Å": {"Al": [2.56, 2.65, 2.94, 2.97], "Mo": [2.56, 2.57, 2.82, 2.86, 2.89, 3.02, 3.09, 3.19, 3.33]}, "guest's Bader charge, e": -0.43, "guest's Bader volume, Å³": 15.3, "guest's moment, μB": 0.0, "relaxation volume, Å³": -0.8, "atoms around the guest (x y z from it, Å)": "Al 1.29 -2.21 0.06; Mo 2.54 0.30 0.08; Mo -1.92 1.53 0.75; Al -1.25 0.30 -2.32; Mo -1.20 -2.26 -1.19; Mo -1.21 -2.24 1.29; Mo 1.26 -0.96 -2.42; Al -1.16 0.15 2.70; Al 1.17 2.73 0.09; Mo 1.31 -0.98 2.54; Mo 1.26 1.52 -2.39; Mo 1.25 1.50 2.52; Mo -1.28 2.84 -1.15"}, "path": {"about": "Energies here are r²SCAN's with the quicker settings, over form A, which is the lowest with the final ones. These hops can be repeated without end, and each round advances the guest by 2.47 Å along [0 1 0] on average.", "forms": {"A": {"energy, eV": 0.0, "form": "The guest is on a site of Mo, 0.26 Å from its centre. Empty site: Mo (2.2 Å from the guest)."}, "B": {"energy, eV": 0.48, "form": "The guest is on a site of Mo, 0.07 Å from its centre. Empty site: Mo (3.1 Å from the guest)."}}, "hops": [{"from": "A", "to": "B", "in which": "an atom of Mo moves 3.14 Å", "top, eV": 3.38}, {"from": "B", "to": "B", "in which": "the guest moves 3.15 Å", "top, eV": 1.82}, {"from": "B", "to": "A", "in which": "an atom of Mo moves 3.14 Å", "top, eV": 3.38}]}, "notes_on_the_results": {"doubts": ["A host atom's hop limits the path, and atoms can take wrong sites well under its top. Cycles with two host atoms on wrong sites weren't tried, so the barrier is an upper bound."]}, "run_times": ["r²SCAN relaxation of the perfect supercell, in our DFT code (128 atoms): 73 s on 16 vCPUs (AMD EPYC).", "r²SCAN single points at the full cutoff, on the fine mesh with a search for lower electronic states, and on the coarse mesh, in our DFT code, 8 runs (127 to 128 atoms): 38 to 61 s each on one H100.", "single points in PBEsol, RPBE, optB86b-vdW, in our DFT code, 4 runs (127 to 128 atoms): 11 to 36 s each on one H100.", "relaxations of a reference crystal or molecule in each functional, in our DFT code, 8 runs (1 to 8 atoms): 5 to 21 s each on 8 vCPUs (AMD EPYC).", "a search for forms and paths with the learned potential PET-MAD-S 1.6, which only proposes structures (127 atoms): 1,368 s on 8 vCPUs (AMD EPYC).", "a stretch of the search for the lowest path, which is many r²SCAN relaxations and elastic bands, in our DFT code (127 atoms): 174 s on one H100.", "a search for single sites' forms with the learned potential PET-MAD-S 1.6, which only proposes structures, 2 runs (127 to 128 atoms): 100 to 300 s each on 4 vCPUs (AMD EPYC).", "r²SCAN relaxations of one site, in our DFT code, 2 runs (127 to 128 atoms): 152 to 239 s each on 8 vCPUs (AMD EPYC, Intel Xeon 6975P-C)."]}